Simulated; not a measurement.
{"material": "amorphous Ta₀.₉In₀.₁O₂.₄ on GaN", "family": "amorphous insulators on GaN and silicon carbide", "design": {"channel": "GaN", "host": "Ta", "guest": "In", "share": 0.1, "nitrogen": 0}, "what": "one periodic stack of amorphous Ta₀.₉In₀.₁O₂.₄ and GaN(0001), with two interfaces", "formula": "Ga120In3Ta27H18N120O81", "method": "Quenched from the melt with the learned potential PET-MAD, and partly relaxed in r²SCAN with the channel's inner planes held. The barriers use this stack's line-up, HSE06 edges for the channel, and dielectric-dependent PBE0 edges for the vibrating glass. The channel is two mirrored halves, whose backs are capped with hydrogen and face each other across a gap.", "check_against_measurements": {"summary": "Barriers for holes were compared with 18 photoemission values from three groups, mostly of simple oxides on GaN. A change of insulator within one group's values was 0.63 eV off, against 1.03 eV for predicting no change, but among the metal oxides alone it was hardly better than predicting no change. Barriers for electrons failed the same check (1.6 eV off, no better than no change), and oxynitrides, the interface's own dipole and the other properties are unchecked.", "properties": {"barrier for holes": {"bar": "missed, with an error in a change of 0.63 eV, where 0.5 was allowed and predicting no change gives 1.03", "least_change_taken_as_resolved": "0.65 eV"}}, "failed": {"barrier for electrons": "an error in a change of 1.63 eV, against a bar of 0.50 and 1.60 for predicting no change"}}, "known_limit": "Against 12 measured cases on GaN and SiC, ten of this method's conduction edges were within about 0.8 eV, as often high as low. MgO's was about 3 eV too low, and that of an oxide of Al and Ti 1.5 eV too high. So a change in the barrier for electrons between insulators was no better than predicting none.", "caveats": ["By our own rule, a cell is partly crystallised if its cations' strongest Bragg peak is over half a perfect crystal's. Glassy ones have 0.15 to 0.4 of it, and some lie between.", "The hybrid's gaps of these glasses can miss those of real films by about 2 eV either way. Silica's is 9.9 eV against a measured 8.9 (Afanas'ev and Stesmans, 2000), and MgO's barriers on GaN are 2.3 eV for holes and 0.1 for electrons, against a measured 1.2 and 2.8 (Supardan and colleagues, 2019)."], "against_photoemission": "This very pair wasn't compared. In the check's Ta₂O₅ on GaN, the insulator's conduction edge over the channel's valence edge is 0.78 eV above one group's measured value, and the barrier for holes is 0.44 eV above one group's measured value. This design may miss by another amount.", "quench_ps": 13.8, "partly_crystallised": false, "strongest_bragg_peak_of_the_cations": 0.26, "barriers_ev": {"electrons": 1.372, "holes": 0.983}, "r2scan_gap_at_one_k_point_ev": 2.388, "largest_force_left_ev_angstrom": 0.3, "structure_from_learned_potential": {"lattice_angstrom": [[9.567, 5.524, 0.0], [-9.567, 5.524, 0.0], [0.0, 0.0, 45.409]], "sites_fractional": [["Ga", 0.9998, 0.5061, 0.6142], ["Ga", 0.1636, 0.8374, 0.6161], ["Ga", 0.9968, 0.0048, 0.6188], ["Ga", 0.1652, 0.3404, 0.6171], ["Ga", 0.3315, 0.6729, 0.6184], ["Ga", 0.3317, 0.1716, 0.6204], ["Ga", 0.4989, 0.5082, 0.6185], ["Ga", 0.667, 0.8446, 0.6175], ["Ga", 0.4993, 0.0056, 0.6172], ["Ga", 0.6684, 0.338, 0.6188], ["Ga", 0.8275, 0.67, 0.6166], ["Ga", 0.8343, 0.1713, 0.6153], ["N", 0.1682, 0.6734, 0.6027], ["N", 0.3318, 0.0069, 0.6039], ["N", 0.1657, 0.1711, 0.6052], ["N", 0.3329, 0.507, 0.6041], ["N", 0.4971, 0.8376, 0.6038], ["N", 0.4999, 0.339, 0.6058], ["N", 0.6624, 0.6745, 0.6034], ["N", 0.8347, 0.0049, 0.6023], ["N", 0.6653, 0.1708, 0.6039], ["N", 0.8299, 0.5044, 0.6032], ["N", 0.9965, 0.8374, 0.6045], ["N", 0.0001, 0.3381, 0.6017], ["Ga", 0.1678, 0.6677, 0.5601], ["Ga", 0.3334, 0.0016, 0.5609], ["Ga", 0.1666, 0.1669, 0.5615], ["Ga", 0.3335, 0.5012, 0.5609], ["Ga", 0.4996, 0.8335, 0.5608], ["Ga", 0.4997, 0.3338, 0.5618], ["Ga", 0.6655, 0.6677, 0.5607], ["Ga", 0.8337, 0.0002, 0.5601], ["Ga", 0.6664, 0.1672, 0.5607], ["Ga", 0.8322, 0.5001, 0.5603], ["Ga", 0.9993, 0.8341, 0.5608], ["Ga", 0.0004, 0.3335, 0.5597], ["N", 0.0, 0.5, 0.5466], ["N", 0.1667, 0.8333, 0.5466], ["N", 0.0, 0.0, 0.5466], ["N", 0.1667, 0.3333, 0.5466], ["N", 0.3333, 0.6667, 0.5466], ["N", 0.3333, 0.1667, 0.5466], ["N", 0.5, 0.5, 0.5466], ["N", 0.6667, 0.8333, 0.5466], ["N", 0.5, 0.0, 0.5466], ["N", 0.6667, 0.3333, 0.5466], ["N", 0.8333, 0.6667, 0.5466], ["N", 0.8333, 0.1667, 0.5466], ["Ga", 0.0, 0.5, 0.5035], ["Ga", 0.1667, 0.8333, 0.5035], ["Ga", 0.0, 0.0, 0.5035], ["Ga", 0.1667, 0.3333, 0.5035], ["Ga", 0.3333, 0.6667, 0.5035], ["Ga", 0.3333, 0.1667, 0.5035], ["Ga", 0.5, 0.5, 0.5035], ["Ga", 0.6667, 0.8333, 0.5035], ["Ga", 0.5, 0.0, 0.5035], ["Ga", 0.6667, 0.3333, 0.5035], ["Ga", 0.8333, 0.6667, 0.5035], ["Ga", 0.8333, 0.1667, 0.5035], ["N", 0.1667, 0.6667, 0.4894], ["N", 0.3333, 1.0, 0.4894], ["N", 0.1667, 0.1667, 0.4894], ["N", 0.3333, 0.5, 0.4894], ["N", 0.5, 0.8333, 0.4894], ["N", 0.5, 0.3333, 0.4894], ["N", 0.6667, 0.6667, 0.4894], ["N", 0.8333, 1.0, 0.4894], ["N", 0.6667, 0.1667, 0.4894], ["N", 0.8333, 0.5, 0.4894], ["N", 0.0, 0.8333, 0.4894], ["N", 1.0, 0.3333, 0.4894], ["Ga", 0.1667, 0.6667, 0.4463], ["Ga", 0.3333, 1.0, 0.4463], ["Ga", 0.1667, 0.1667, 0.4463], ["Ga", 0.3333, 0.5, 0.4463], ["Ga", 0.5, 0.8333, 0.4463], ["Ga", 0.5, 0.3333, 0.4463], ["Ga", 0.6667, 0.6667, 0.4463], ["Ga", 0.8333, 1.0, 0.4463], ["Ga", 0.6667, 0.1667, 0.4463], ["Ga", 0.8333, 0.5, 0.4463], ["Ga", 0.0, 0.8333, 0.4463], ["Ga", 1.0, 0.3333, 0.4463], ["N", 0.0, 0.5, 0.4322], ["N", 0.1667, 0.8333, 0.4322], ["N", 0.0, 0.0, 0.4322], ["N", 0.1667, 0.3333, 0.4322], ["N", 0.3333, 0.6667, 0.4322], ["N", 0.3333, 0.1667, 0.4322], ["N", 0.5, 0.5, 0.4322], ["N", 0.6667, 0.8333, 0.4322], ["N", 0.5, 0.0, 0.4322], ["N", 0.6667, 0.3333, 0.4322], ["N", 0.8333, 0.6667, 0.4322], ["N", 0.8333, 0.1667, 0.4322], ["Ga", 0.0, 0.5, 0.3891], ["Ga", 0.1667, 0.8333, 0.3891], ["Ga", 0.0, 0.0, 0.3891], ["Ga", 0.1667, 0.3333, 0.3891], ["Ga", 0.3333, 0.6667, 0.3891], ["Ga", 0.3333, 0.1667, 0.3891], ["Ga", 0.5, 0.5, 0.3891], ["Ga", 0.6667, 0.8333, 0.3891], ["Ga", 0.5, 0.0, 0.3891], ["Ga", 0.6667, 0.3333, 0.3891], ["Ga", 0.8333, 0.6667, 0.3891], ["Ga", 0.8333, 0.1667, 0.3891], ["N", 0.1667, 0.6667, 0.375], ["N", 0.3333, 1.0, 0.375], ["N", 0.1667, 0.1667, 0.375], ["N", 0.3333, 0.5, 0.375], ["N", 0.5, 0.8333, 0.375], ["N", 0.5, 0.3333, 0.375], ["N", 0.6667, 0.6667, 0.375], ["N", 0.8333, 1.0, 0.375], ["N", 0.6667, 0.1667, 0.375], ["N", 0.8333, 0.5, 0.375], ["N", 0.0, 0.8333, 0.375], ["N", 1.0, 0.3333, 0.375], ["H", 0.3333, 1.0, 0.3525], ["H", 0.1667, 0.1667, 0.3525], ["H", 0.3333, 0.5, 0.3525], ["H", 0.5, 0.8333, 0.3525], ["H", 0.6667, 0.6667, 0.3525], ["H", 0.6667, 0.1667, 0.3525], ["H", 0.8333, 0.5, 0.3525], ["H", 0.0, 0.8333, 0.3525], ["H", 1.0, 0.3333, 0.3525], ["Ga", 0.9998, 0.5, 0.9999], ["Ga", 0.1648, 0.8334, 0.0021], ["Ga", 0.9995, 0.997, 0.999], ["Ga", 0.168, 0.331, 0.0003], ["Ga", 0.3333, 0.6664, 0.0004], ["Ga", 0.3324, 0.163, 0.0], ["Ga", 0.4988, 0.4988, 0.0009], ["Ga", 0.6636, 0.8279, 0.9992], ["Ga", 0.5001, 0.9964, 0.0019], ["Ga", 0.6649, 0.3276, 0.0004], ["Ga", 0.8321, 0.6625, 0.9996], ["Ga", 0.8384, 0.1674, 0.9994], ["N", 0.1665, 0.6663, 0.0141], ["N", 0.3349, 0.0003, 0.0155], ["N", 0.1657, 0.1624, 0.0142], ["N", 0.3312, 0.498, 0.0147], ["N", 0.5009, 0.8309, 0.0148], ["N", 0.4992, 0.3307, 0.0138], ["N", 0.6668, 0.6634, 0.0143], ["N", 0.8313, 0.9966, 0.0132], ["N", 0.6699, 0.1635, 0.0139], ["N", 0.8303, 0.4956, 0.014], ["N", 0.9956, 0.8305, 0.0145], ["N", 0.0032, 0.3354, 0.0141], ["Ga", 0.1669, 0.6665, 0.0571], ["Ga", 0.3337, 0.0006, 0.0577], ["Ga", 0.1664, 0.1657, 0.057], ["Ga", 0.3329, 0.4997, 0.0573], ["Ga", 0.5005, 0.8328, 0.0574], ["Ga", 0.4999, 0.3329, 0.057], ["Ga", 0.6671, 0.6665, 0.057], ["Ga", 0.8329, 0.9993, 0.0564], ["Ga", 0.6677, 0.1663, 0.0571], ["Ga", 0.833, 0.4997, 0.0569], ["Ga", 0.999, 0.8332, 0.0572], ["Ga", 0.0007, 0.3338, 0.057], ["N", 0.0, 0.5, 0.0713], ["N", 0.1667, 0.8333, 0.0713], ["N", 0.0, 0.0, 0.0713], ["N", 0.1667, 0.3333, 0.0713], ["N", 0.3333, 0.6667, 0.0713], ["N", 0.3333, 0.1667, 0.0713], ["N", 0.5, 0.5, 0.0713], ["N", 0.6667, 0.8333, 0.0713], ["N", 0.5, 0.0, 0.0713], ["N", 0.6667, 0.3333, 0.0713], ["N", 0.8333, 0.6667, 0.0713], ["N", 0.8333, 0.1667, 0.0713], ["Ga", 0.0, 0.5, 0.1144], ["Ga", 0.1667, 0.8333, 0.1144], ["Ga", 0.0, 0.0, 0.1144], ["Ga", 0.1667, 0.3333, 0.1144], ["Ga", 0.3333, 0.6667, 0.1144], ["Ga", 0.3333, 0.1667, 0.1144], ["Ga", 0.5, 0.5, 0.1144], ["Ga", 0.6667, 0.8333, 0.1144], ["Ga", 0.5, 0.0, 0.1144], ["Ga", 0.6667, 0.3333, 0.1144], ["Ga", 0.8333, 0.6667, 0.1144], ["Ga", 0.8333, 0.1667, 0.1144], ["N", 0.1667, 0.6667, 0.1285], ["N", 0.3333, 1.0, 0.1285], ["N", 0.1667, 0.1667, 0.1285], ["N", 0.3333, 0.5, 0.1285], ["N", 0.5, 0.8333, 0.1285], ["N", 0.5, 0.3333, 0.1285], ["N", 0.6667, 0.6667, 0.1285], ["N", 0.8333, 1.0, 0.1285], ["N", 0.6667, 0.1667, 0.1285], ["N", 0.8333, 0.5, 0.1285], ["N", 0.0, 0.8333, 0.1285], ["N", 1.0, 0.3333, 0.1285], ["Ga", 0.1667, 0.6667, 0.1716], ["Ga", 0.3333, 1.0, 0.1716], ["Ga", 0.1667, 0.1667, 0.1716], ["Ga", 0.3333, 0.5, 0.1716], ["Ga", 0.5, 0.8333, 0.1716], ["Ga", 0.5, 0.3333, 0.1716], ["Ga", 0.6667, 0.6667, 0.1716], ["Ga", 0.8333, 1.0, 0.1716], ["Ga", 0.6667, 0.1667, 0.1716], ["Ga", 0.8333, 0.5, 0.1716], ["Ga", 0.0, 0.8333, 0.1716], ["Ga", 1.0, 0.3333, 0.1716], ["N", 0.0, 0.5, 0.1857], ["N", 0.1667, 0.8333, 0.1857], ["N", 0.0, 0.0, 0.1857], ["N", 0.1667, 0.3333, 0.1857], ["N", 0.3333, 0.6667, 0.1857], ["N", 0.3333, 0.1667, 0.1857], ["N", 0.5, 0.5, 0.1857], ["N", 0.6667, 0.8333, 0.1857], ["N", 0.5, 0.0, 0.1857], ["N", 0.6667, 0.3333, 0.1857], ["N", 0.8333, 0.6667, 0.1857], ["N", 0.8333, 0.1667, 0.1857], ["Ga", 0.0, 0.5, 0.2288], ["Ga", 0.1667, 0.8333, 0.2288], ["Ga", 0.0, 0.0, 0.2288], ["Ga", 0.1667, 0.3333, 0.2288], ["Ga", 0.3333, 0.6667, 0.2288], ["Ga", 0.3333, 0.1667, 0.2288], ["Ga", 0.5, 0.5, 0.2288], ["Ga", 0.6667, 0.8333, 0.2288], ["Ga", 0.5, 0.0, 0.2288], ["Ga", 0.6667, 0.3333, 0.2288], ["Ga", 0.8333, 0.6667, 0.2288], ["Ga", 0.8333, 0.1667, 0.2288], ["N", 0.1667, 0.6667, 0.2429], ["N", 0.3333, 1.0, 0.2429], ["N", 0.1667, 0.1667, 0.2429], ["N", 0.3333, 0.5, 0.2429], ["N", 0.5, 0.8333, 0.2429], ["N", 0.5, 0.3333, 0.2429], ["N", 0.6667, 0.6667, 0.2429], ["N", 0.8333, 1.0, 0.2429], ["N", 0.6667, 0.1667, 0.2429], ["N", 0.8333, 0.5, 0.2429], ["N", 0.0, 0.8333, 0.2429], ["N", 1.0, 0.3333, 0.2429], ["H", 0.3333, 1.0, 0.2653], ["H", 0.1667, 0.1667, 0.2653], ["H", 0.3333, 0.5, 0.2653], ["H", 0.5, 0.8333, 0.2653], ["H", 0.6667, 0.6667, 0.2653], ["H", 0.6667, 0.1667, 0.2653], ["H", 0.8333, 0.5, 0.2653], ["H", 0.0, 0.8333, 0.2653], ["H", 1.0, 0.3333, 0.2653], ["Ta", 0.4614, 0.0132, 0.8574], ["O", 0.3233, 0.1713, 0.6611], ["O", 0.4643, 0.0252, 0.7576], ["O", 0.68, 0.3306, 0.6595], ["O", 0.6481, 0.7913, 0.9591], ["Ta", 0.4364, 0.7747, 0.7975], ["Ta", 0.5827, 0.7551, 0.8701], ["O", 0.8401, 0.6613, 0.9586], ["O", 0.9287, 0.8916, 0.8019], ["O", 0.4599, 0.5674, 0.8582], ["O", 0.7738, 0.452, 0.9094], ["O", 0.16, 0.3698, 0.8525], ["Ta", 0.1272, 0.771, 0.8805], ["O", 0.2623, 0.8424, 0.9121], ["O", 0.7674, 0.7853, 0.7566], ["O", 0.2693, 0.9527, 0.8627], ["Ta", 0.0544, 0.229, 0.7363], ["O", 0.9829, 0.7708, 0.9102], ["O", 0.9473, 0.0067, 0.7245], ["O", 0.826, 0.1983, 0.8466], ["O", 0.1033, 0.8744, 0.7518], ["O", 0.4761, 0.9935, 0.6581], ["O", 0.7476, 0.5479, 0.712], ["O", 0.3401, 0.1591, 0.9581], ["O", 0.4632, 0.6827, 0.7638], ["Ta", 0.8325, 0.9983, 0.6833], ["O", 0.7766, 0.6488, 0.6557], ["O", 0.3485, 0.4819, 0.9146], ["O", 0.7775, 0.9217, 0.8618], ["O", 0.6444, 0.2049, 0.7234], ["O", 0.3101, 0.0008, 0.7063], ["Ta", 0.3458, 0.3309, 0.933], ["Ta", 0.6183, 0.7913, 0.7392], ["Ta", 0.7056, 0.3633, 0.6994], ["O", 0.5031, 0.3472, 0.9144], ["Ta", 0.9694, 0.9239, 0.7603], ["O", 0.1325, 0.4198, 0.7109], ["Ta", 0.0072, 0.1663, 0.9347], ["O", 0.5834, 0.9538, 0.8729], ["O", 0.2043, 0.3672, 0.7621], ["In", 0.2168, 0.2168, 0.86], ["O", 0.891, 0.4116, 0.7042], ["In", 0.3224, 0.5253, 0.6866], ["O", 0.992, 0.758, 0.8515], ["O", 0.5068, 0.6291, 0.712], ["In", 0.8316, 0.8193, 0.9332], ["O", 0.4561, 0.0994, 0.9069], ["O", 0.357, 0.6722, 0.9606], ["Ta", 0.8064, 0.1021, 0.8825], ["Ta", 0.9955, 0.3587, 0.6776], ["Ta", 0.3233, 0.8591, 0.6778], ["O", 0.1707, 0.8673, 0.9629], ["Ta", 0.4777, 0.6579, 0.9342], ["O", 0.3553, 0.2069, 0.7495], ["Ta", 0.147, 0.5116, 0.8361], ["O", 0.4361, 0.3232, 0.8563], ["O", 0.4918, 0.5335, 0.6595], ["O", 0.4719, 0.443, 0.7985], ["O", 0.2039, 0.6793, 0.8561], ["Ta", 0.9306, 0.5877, 0.9294], ["O", 0.2697, 0.7756, 0.7781], ["Ta", 0.3328, 0.9819, 0.9406], ["O", 0.4738, 0.4913, 0.9608], ["Ta", 0.9022, 0.8594, 0.8425], ["O", 0.969, 0.0009, 0.6596], ["Ta", 0.3387, 0.1903, 0.7022], ["O", 0.9892, 0.0012, 0.9581], ["O", 0.3121, 0.7798, 0.7174], ["O", 0.0863, 0.1174, 0.7675], ["O", 0.7079, 0.4458, 0.8292], ["O", 0.8638, 0.187, 0.6553], ["O", 0.713, 0.6824, 0.8478], ["O", 0.9891, 0.5176, 0.9601], ["O", 0.45, 0.7399, 0.9006], ["O", 0.7004, 0.226, 0.7886], ["O", 0.512, 0.3569, 0.7008], ["O", 0.1657, 0.3743, 0.6573], ["O", 0.4732, 0.9792, 0.9615], ["O", 0.979, 0.2455, 0.8994], ["O", 0.192, 0.2214, 0.7086], ["O", 0.6671, 0.9675, 0.7202], ["O", 0.6213, 0.9266, 0.7737], ["O", 0.241, 0.1907, 0.8138], ["Ta", 0.6244, 0.2709, 0.9207], ["O", 0.9625, 0.445, 0.8217], ["O", 0.5896, 0.196, 0.8483], ["Ta", 0.6572, 0.6139, 0.6868], ["O", 0.4413, 0.9335, 0.8206], ["O", 0.6851, 0.9055, 0.6561], ["O", 0.1903, 0.1957, 0.9095], ["O", 0.0021, 0.4992, 0.6539], ["O", 0.0513, 0.5893, 0.9001], ["Ta", 0.7622, 0.3097, 0.825], ["Ta", 0.5528, 0.4842, 0.8368], ["O", 0.2874, 0.5857, 0.8085], ["O", 0.7487, 0.8013, 0.7002], ["O", 0.9212, 0.1854, 0.7029], ["Ta", 0.6785, 0.1055, 0.7545], ["O", 0.5494, 0.7768, 0.827], ["O", 0.1752, 0.2987, 0.9599], ["O", 0.891, 0.1924, 0.9602], ["O", 0.6511, 0.2909, 0.9603], ["O", 0.8519, 0.0016, 0.9141], ["O", 0.0381, 0.0255, 0.8584], ["Ta", 0.3064, 0.2894, 0.7801], ["O", 0.6526, 0.7041, 0.9061], ["Ta", 0.2896, 0.8896, 0.747], ["O", 0.1693, 0.829, 0.6571], ["O", 0.3312, 0.6957, 0.6609], ["O", 0.7189, 0.1785, 0.9053], ["O", 0.8779, 0.1877, 0.7564]]}, "structure_after_r2scan": {"lattice_angstrom": [[9.567, 5.524, 0.0], [-9.567, 5.524, 0.0], [0.0, 0.0, 45.409]], "sites_fractional": [["Ga", 0.0005, 0.5044, 0.6152], ["Ga", 0.165, 0.8358, 0.6173], ["Ga", 0.998, 0.0045, 0.6191], ["Ga", 0.1659, 0.3393, 0.6181], ["Ga", 0.3322, 0.6708, 0.6189], ["Ga", 0.3322, 0.1712, 0.616], ["Ga", 0.5007, 0.5069, 0.6188], ["Ga", 0.6685, 0.8446, 0.6179], ["Ga", 0.4987, 0.003, 0.6187], ["Ga", 0.6678, 0.3356, 0.6194], ["Ga", 0.8299, 0.6696, 0.6164], ["Ga", 0.8354, 0.1711, 0.6166], ["N", 0.169, 0.6719, 0.6032], ["N", 0.3325, 0.0036, 0.6037], ["N", 0.1639, 0.1707, 0.6041], ["N", 0.3344, 0.5058, 0.6045], ["N", 0.4976, 0.8364, 0.6043], ["N", 0.5028, 0.34, 0.6048], ["N", 0.6639, 0.674, 0.6037], ["N", 0.8358, 0.0053, 0.6026], ["N", 0.6649, 0.1685, 0.6046], ["N", 0.8305, 0.5021, 0.6036], ["N", 0.9991, 0.8376, 0.6046], ["N", 0.001, 0.3372, 0.6022], ["Ga", 0.1678, 0.6675, 0.5605], ["Ga", 0.3336, 0.0002, 0.5608], ["Ga", 0.1653, 0.167, 0.561], ["Ga", 0.3335, 0.501, 0.5612], ["Ga", 0.4996, 0.8335, 0.5612], ["Ga", 0.5012, 0.335, 0.5612], ["Ga", 0.6656, 0.6678, 0.5608], ["Ga", 0.8339, 0.0005, 0.5604], ["Ga", 0.6662, 0.1667, 0.5612], ["Ga", 0.8324, 0.4997, 0.5606], ["Ga", 0.0001, 0.8344, 0.561], ["Ga", 0.0004, 0.3333, 0.5601], ["N", 0.0, 0.5, 0.5466], ["N", 0.1667, 0.8333, 0.5466], ["N", 0.0, 0.0, 0.5466], ["N", 0.1667, 0.3333, 0.5466], ["N", 0.3333, 0.6667, 0.5466], ["N", 0.3333, 0.1667, 0.5466], ["N", 0.5, 0.5, 0.5466], ["N", 0.6667, 0.8333, 0.5466], ["N", 0.5, 0.0, 0.5466], ["N", 0.6667, 0.3333, 0.5466], ["N", 0.8333, 0.6667, 0.5466], ["N", 0.8333, 0.1667, 0.5466], ["Ga", 0.0, 0.5, 0.5035], ["Ga", 0.1667, 0.8333, 0.5035], ["Ga", 0.0, 0.0, 0.5035], ["Ga", 0.1667, 0.3333, 0.5035], ["Ga", 0.3333, 0.6667, 0.5035], ["Ga", 0.3333, 0.1667, 0.5035], ["Ga", 0.5, 0.5, 0.5035], ["Ga", 0.6667, 0.8333, 0.5035], ["Ga", 0.5, 0.0, 0.5035], ["Ga", 0.6667, 0.3333, 0.5035], ["Ga", 0.8333, 0.6667, 0.5035], ["Ga", 0.8333, 0.1667, 0.5035], ["N", 0.1667, 0.6667, 0.4894], ["N", 0.3333, 1.0, 0.4894], ["N", 0.1667, 0.1667, 0.4894], ["N", 0.3333, 0.5, 0.4894], ["N", 0.5, 0.8333, 0.4894], ["N", 0.5, 0.3333, 0.4894], ["N", 0.6667, 0.6667, 0.4894], ["N", 0.8333, 1.0, 0.4894], ["N", 0.6667, 0.1667, 0.4894], ["N", 0.8333, 0.5, 0.4894], ["N", 0.0, 0.8333, 0.4894], ["N", 1.0, 0.3333, 0.4894], ["Ga", 0.1667, 0.6667, 0.4463], ["Ga", 0.3333, 1.0, 0.4463], ["Ga", 0.1667, 0.1667, 0.4463], ["Ga", 0.3333, 0.5, 0.4463], ["Ga", 0.5, 0.8333, 0.4463], ["Ga", 0.5, 0.3333, 0.4463], ["Ga", 0.6667, 0.6667, 0.4463], ["Ga", 0.8333, 1.0, 0.4463], ["Ga", 0.6667, 0.1667, 0.4463], ["Ga", 0.8333, 0.5, 0.4463], ["Ga", 0.0, 0.8333, 0.4463], ["Ga", 1.0, 0.3333, 0.4463], ["N", 0.0, 0.5, 0.4322], ["N", 0.1667, 0.8333, 0.4322], ["N", 0.0, 0.0, 0.4322], ["N", 0.1667, 0.3333, 0.4322], ["N", 0.3333, 0.6667, 0.4322], ["N", 0.3333, 0.1667, 0.4322], ["N", 0.5, 0.5, 0.4322], ["N", 0.6667, 0.8333, 0.4322], ["N", 0.5, 0.0, 0.4322], ["N", 0.6667, 0.3333, 0.4322], ["N", 0.8333, 0.6667, 0.4322], ["N", 0.8333, 0.1667, 0.4322], ["Ga", 0.0, 0.5, 0.3891], ["Ga", 0.1667, 0.8333, 0.3891], ["Ga", 0.0, 0.0, 0.3891], ["Ga", 0.1667, 0.3333, 0.3891], ["Ga", 0.3333, 0.6667, 0.3891], ["Ga", 0.3333, 0.1667, 0.3891], ["Ga", 0.5, 0.5, 0.3891], ["Ga", 0.6667, 0.8333, 0.3891], ["Ga", 0.5, 0.0, 0.3891], ["Ga", 0.6667, 0.3333, 0.3891], ["Ga", 0.8333, 0.6667, 0.3891], ["Ga", 0.8333, 0.1667, 0.3891], ["N", 0.1667, 0.6667, 0.375], ["N", 0.3333, 1.0, 0.375], ["N", 0.1667, 0.1667, 0.375], ["N", 0.3333, 0.5, 0.375], ["N", 0.5, 0.8333, 0.375], ["N", 0.5, 0.3333, 0.375], ["N", 0.6667, 0.6667, 0.375], ["N", 0.8333, 1.0, 0.375], ["N", 0.6667, 0.1667, 0.375], ["N", 0.8333, 0.5, 0.375], ["N", 0.0, 0.8333, 0.375], ["N", 1.0, 0.3333, 0.375], ["H", 0.3333, 1.0, 0.3525], ["H", 0.1667, 0.1667, 0.3525], ["H", 0.3333, 0.5, 0.3525], ["H", 0.5, 0.8333, 0.3525], ["H", 0.6667, 0.6667, 0.3525], ["H", 0.6667, 0.1667, 0.3525], ["H", 0.8333, 0.5, 0.3525], ["H", 0.0, 0.8333, 0.3525], ["H", 1.0, 0.3333, 0.3525], ["Ga", 0.9998, 0.4968, 0.0012], ["Ga", 0.1649, 0.8297, 0.0015], ["Ga", 0.9983, 0.9941, 0.999], ["Ga", 0.1679, 0.3281, 0.0001], ["Ga", 0.3329, 0.6634, 0.9997], ["Ga", 0.3321, 0.16, 0.9999], ["Ga", 0.4982, 0.4966, 0.0007], ["Ga", 0.6619, 0.8245, 0.9984], ["Ga", 0.5006, 0.9943, 0.0016], ["Ga", 0.6657, 0.3266, 0.0009], ["Ga", 0.8319, 0.6602, 0.9999], ["Ga", 0.8382, 0.1648, 0.9994], ["N", 0.1672, 0.664, 0.0143], ["N", 0.3345, 0.9973, 0.015], ["N", 0.1656, 0.1597, 0.014], ["N", 0.331, 0.4959, 0.0144], ["N", 0.5001, 0.8283, 0.0144], ["N", 0.4985, 0.3283, 0.0136], ["N", 0.6663, 0.6613, 0.014], ["N", 0.8299, 0.9931, 0.013], ["N", 0.6698, 0.1615, 0.0139], ["N", 0.8305, 0.4942, 0.0145], ["N", 0.997, 0.8286, 0.0141], ["N", 0.0033, 0.3317, 0.0142], ["Ga", 0.1673, 0.6665, 0.0572], ["Ga", 0.3336, 0.0002, 0.0575], ["Ga", 0.1664, 0.1655, 0.0569], ["Ga", 0.3326, 0.4995, 0.0571], ["Ga", 0.5004, 0.8324, 0.0571], ["Ga", 0.4996, 0.3327, 0.0569], ["Ga", 0.6669, 0.6664, 0.0569], ["Ga", 0.8325, 0.9987, 0.0563], ["Ga", 0.6676, 0.1659, 0.0571], ["Ga", 0.8329, 0.4997, 0.0573], ["Ga", 0.9992, 0.8331, 0.057], ["Ga", 0.0008, 0.3332, 0.0571], ["N", 0.0, 0.5, 0.0713], ["N", 0.1667, 0.8333, 0.0713], ["N", 0.0, 0.0, 0.0713], ["N", 0.1667, 0.3333, 0.0713], ["N", 0.3333, 0.6667, 0.0713], ["N", 0.3333, 0.1667, 0.0713], ["N", 0.5, 0.5, 0.0713], ["N", 0.6667, 0.8333, 0.0713], ["N", 0.5, 0.0, 0.0713], ["N", 0.6667, 0.3333, 0.0713], ["N", 0.8333, 0.6667, 0.0713], ["N", 0.8333, 0.1667, 0.0713], ["Ga", 0.0, 0.5, 0.1144], ["Ga", 0.1667, 0.8333, 0.1144], ["Ga", 0.0, 0.0, 0.1144], ["Ga", 0.1667, 0.3333, 0.1144], ["Ga", 0.3333, 0.6667, 0.1144], ["Ga", 0.3333, 0.1667, 0.1144], ["Ga", 0.5, 0.5, 0.1144], ["Ga", 0.6667, 0.8333, 0.1144], ["Ga", 0.5, 0.0, 0.1144], ["Ga", 0.6667, 0.3333, 0.1144], ["Ga", 0.8333, 0.6667, 0.1144], ["Ga", 0.8333, 0.1667, 0.1144], ["N", 0.1667, 0.6667, 0.1285], ["N", 0.3333, 1.0, 0.1285], ["N", 0.1667, 0.1667, 0.1285], ["N", 0.3333, 0.5, 0.1285], ["N", 0.5, 0.8333, 0.1285], ["N", 0.5, 0.3333, 0.1285], ["N", 0.6667, 0.6667, 0.1285], ["N", 0.8333, 1.0, 0.1285], ["N", 0.6667, 0.1667, 0.1285], ["N", 0.8333, 0.5, 0.1285], ["N", 0.0, 0.8333, 0.1285], ["N", 1.0, 0.3333, 0.1285], ["Ga", 0.1667, 0.6667, 0.1716], ["Ga", 0.3333, 1.0, 0.1716], ["Ga", 0.1667, 0.1667, 0.1716], ["Ga", 0.3333, 0.5, 0.1716], ["Ga", 0.5, 0.8333, 0.1716], ["Ga", 0.5, 0.3333, 0.1716], ["Ga", 0.6667, 0.6667, 0.1716], ["Ga", 0.8333, 1.0, 0.1716], ["Ga", 0.6667, 0.1667, 0.1716], ["Ga", 0.8333, 0.5, 0.1716], ["Ga", 0.0, 0.8333, 0.1716], ["Ga", 1.0, 0.3333, 0.1716], ["N", 0.0, 0.5, 0.1857], ["N", 0.1667, 0.8333, 0.1857], ["N", 0.0, 0.0, 0.1857], ["N", 0.1667, 0.3333, 0.1857], ["N", 0.3333, 0.6667, 0.1857], ["N", 0.3333, 0.1667, 0.1857], ["N", 0.5, 0.5, 0.1857], ["N", 0.6667, 0.8333, 0.1857], ["N", 0.5, 0.0, 0.1857], ["N", 0.6667, 0.3333, 0.1857], ["N", 0.8333, 0.6667, 0.1857], ["N", 0.8333, 0.1667, 0.1857], ["Ga", 0.0, 0.5, 0.2288], ["Ga", 0.1667, 0.8333, 0.2288], ["Ga", 0.0, 0.0, 0.2288], ["Ga", 0.1667, 0.3333, 0.2288], ["Ga", 0.3333, 0.6667, 0.2288], ["Ga", 0.3333, 0.1667, 0.2288], ["Ga", 0.5, 0.5, 0.2288], ["Ga", 0.6667, 0.8333, 0.2288], ["Ga", 0.5, 0.0, 0.2288], ["Ga", 0.6667, 0.3333, 0.2288], ["Ga", 0.8333, 0.6667, 0.2288], ["Ga", 0.8333, 0.1667, 0.2288], ["N", 0.1667, 0.6667, 0.2429], ["N", 0.3333, 1.0, 0.2429], ["N", 0.1667, 0.1667, 0.2429], ["N", 0.3333, 0.5, 0.2429], ["N", 0.5, 0.8333, 0.2429], ["N", 0.5, 0.3333, 0.2429], ["N", 0.6667, 0.6667, 0.2429], ["N", 0.8333, 1.0, 0.2429], ["N", 0.6667, 0.1667, 0.2429], ["N", 0.8333, 0.5, 0.2429], ["N", 0.0, 0.8333, 0.2429], ["N", 1.0, 0.3333, 0.2429], ["H", 0.3333, 1.0, 0.2653], ["H", 0.1667, 0.1667, 0.2653], ["H", 0.3333, 0.5, 0.2653], ["H", 0.5, 0.8333, 0.2653], ["H", 0.6667, 0.6667, 0.2653], ["H", 0.6667, 0.1667, 0.2653], ["H", 0.8333, 0.5, 0.2653], ["H", 0.0, 0.8333, 0.2653], ["H", 1.0, 0.3333, 0.2653], ["Ta", 0.4475, 0.0146, 0.8637], ["O", 0.3185, 0.1749, 0.6558], ["O", 0.4848, 0.9718, 0.7658], ["O", 0.6662, 0.3216, 0.6604], ["O", 0.642, 0.7833, 0.9584], ["Ta", 0.4107, 0.7929, 0.7977], ["Ta", 0.5659, 0.7481, 0.867], ["O", 0.8397, 0.6575, 0.9589], ["O", 0.9251, 0.8759, 0.8023], ["O", 0.4436, 0.5625, 0.8532], ["O", 0.7877, 0.45, 0.9093], ["O", 0.1537, 0.3679, 0.8497], ["Ta", 0.122, 0.7752, 0.8807], ["O", 0.2841, 0.8529, 0.9083], ["O", 0.7661, 0.7522, 0.7545], ["O", 0.2495, 0.961, 0.8649], ["Ta", 0.0585, 0.2228, 0.7394], ["O", 0.9846, 0.7716, 0.9113], ["O", 0.9398, 0.0062, 0.7272], ["O", 0.8203, 0.1943, 0.8485], ["O", 0.0895, 0.8621, 0.7482], ["O", 0.4711, 0.9858, 0.6594], ["O", 0.7273, 0.5283, 0.7109], ["O", 0.3376, 0.1489, 0.958], ["O", 0.4756, 0.7281, 0.7643], ["Ta", 0.8364, 0.0, 0.6839], ["O", 0.7878, 0.6526, 0.6555], ["O", 0.346, 0.4705, 0.9134], ["O", 0.7606, 0.912, 0.8609], ["O", 0.6422, 0.1899, 0.7263], ["O", 0.3068, 0.9989, 0.7058], ["Ta", 0.3481, 0.325, 0.9331], ["Ta", 0.6343, 0.801, 0.7404], ["Ta", 0.6919, 0.3437, 0.7007], ["O", 0.5109, 0.3484, 0.9154], ["Ta", 0.9566, 0.9032, 0.7606], ["O", 0.1402, 0.4226, 0.7122], ["Ta", 0.0063, 0.1573, 0.9351], ["O", 0.5737, 0.9496, 0.8745], ["O", 0.2235, 0.3478, 0.7629], ["In", 0.199, 0.2103, 0.8625], ["O", 0.8807, 0.3994, 0.7044], ["In", 0.3292, 0.5214, 0.6882], ["O", 0.9756, 0.7481, 0.8533], ["O", 0.517, 0.6356, 0.7119], ["In", 0.8215, 0.8075, 0.9324], ["O", 0.4596, 0.104, 0.9073], ["O", 0.3524, 0.6647, 0.9598], ["Ta", 0.7985, 0.0898, 0.8833], ["Ta", 1.0, 0.3594, 0.6799], ["Ta", 0.3209, 0.8461, 0.6796], ["O", 0.1731, 0.8465, 0.9614], ["Ta", 0.4708, 0.6504, 0.9324], ["O", 0.3317, 0.1126, 0.7611], ["Ta", 0.1379, 0.5104, 0.8342], ["O", 0.4227, 0.3181, 0.8587], ["O", 0.4987, 0.5262, 0.6603], ["O", 0.4587, 0.4017, 0.7988], ["O", 0.1833, 0.6726, 0.8553], ["Ta", 0.9387, 0.5871, 0.9313], ["O", 0.2398, 0.7965, 0.7814], ["Ta", 0.3344, 0.9746, 0.9403], ["O", 0.47, 0.4843, 0.9605], ["Ta", 0.889, 0.8501, 0.8426], ["O", 0.9747, 0.0046, 0.6599], ["Ta", 0.3214, 0.1699, 0.6957], ["O", 0.9865, 0.992, 0.958], ["O", 0.3091, 0.7936, 0.7204], ["O", 0.0793, 0.1025, 0.7697], ["O", 0.6988, 0.4384, 0.8315], ["O", 0.864, 0.188, 0.6565], ["O", 0.6958, 0.6762, 0.8459], ["O", 0.9861, 0.5072, 0.9615], ["O", 0.4337, 0.7239, 0.8987], ["O", 0.6958, 0.2142, 0.791], ["O", 0.4927, 0.3108, 0.7069], ["O", 0.1701, 0.3708, 0.6583], ["O", 0.4782, 0.9783, 0.9609], ["O", 0.9775, 0.2327, 0.8992], ["O", 0.1937, 0.2107, 0.7111], ["O", 0.672, 0.9668, 0.7186], ["O", 0.7139, 0.9521, 0.7717], ["O", 0.225, 0.1676, 0.8182], ["Ta", 0.6339, 0.274, 0.9212], ["O", 0.9512, 0.4386, 0.8217], ["O", 0.5836, 0.1914, 0.852], ["Ta", 0.668, 0.6231, 0.6862], ["O", 0.4161, 0.9342, 0.8261], ["O", 0.6883, 0.9016, 0.6566], ["O", 0.1891, 0.1854, 0.9103], ["O", 0.0071, 0.4963, 0.6547], ["O", 0.0729, 0.6058, 0.9046], ["Ta", 0.7532, 0.3019, 0.8272], ["Ta", 0.5379, 0.4687, 0.8366], ["O", 0.2694, 0.5986, 0.8047], ["O", 0.7666, 0.8069, 0.6999], ["O", 0.9364, 0.1861, 0.7033], ["Ta", 0.6972, 0.104, 0.7572], ["O", 0.5298, 0.7881, 0.8257], ["O", 0.176, 0.2924, 0.9598], ["O", 0.8915, 0.186, 0.9603], ["O", 0.6554, 0.2933, 0.9608], ["O", 0.8476, 0.9921, 0.9143], ["O", 0.0165, 0.0196, 0.8591], ["Ta", 0.2915, 0.2389, 0.7829], ["O", 0.6406, 0.6973, 0.9047], ["Ta", 0.2971, 0.9196, 0.7506], ["O", 0.1697, 0.8226, 0.6581], ["O", 0.3328, 0.6884, 0.6617], ["O", 0.7181, 0.1682, 0.908], ["O", 0.8987, 0.2196, 0.7569]]}, "definitions": "The barrier for holes is the channel's valence edge less the insulator's, and that for electrons is the insulator's conduction edge less the channel's. By our own rule, the glass's valence edge passes over one filled level for every 20 anions, which in oxides usually puts it 0.2 to 0.7 eV under the highest, and with nitrogen can put it further. Its conduction edge passes over up to as many empty levels that are spread over fewer than ten atoms.", "run_times": ["r²SCAN and HSE06 on the channel's crystal (4 atoms): 11 s on 16 vCPUs (Intel Xeon).", "melt, quench and vibrations of the glass with PET-MAD, 6 runs (102 atoms): 977 to 1,163 s each on 4 vCPUs (Intel Xeon).", "r²SCAN relaxation of the glass in the DFT code, 6 runs (102 atoms): 359 to 1,834 s each on 16 vCPUs (Intel Xeon).", "levels of the glass in the DFT code, once with HSE06 and twice with dielectric-dependent PBE0, 6 runs (102 atoms): 379 to 1,268 s each on 16 vCPUs (Intel Xeon).", "melt and quench of the insulator on the channel with PET-MAD, 10 runs (279 atoms): 822 to 1,448 s each on 16 vCPUs (AMD EPYC, Intel Xeon).", "r²SCAN relaxation of the stack in the DFT code, 10 runs (369 atoms): 423 to 1,060 s each on 16 vCPUs (Intel Xeon)."]}